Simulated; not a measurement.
{"material": "GaN with In on 33.3% of the cation sites, stress-free", "series": ["GaN with 16 X on cation sites, in a cell of 48 formula units, stress-free: the element X changes", "GaN with n In on cation sites, in a cell of 48 formula units, stress-free: the number n changes"], "method": "Plane-wave PAW DFT in our DFT code, with static nuclei, in a neutral periodic cell of 48 formula units, Ga32In16N48. Structures were searched with the learned potential PET-MAD, which also proposed the steps, and relaxed on r²SCAN+rVV10's forces at the k-point (¼, ¼, ¼). Values in r²SCAN, PBEsol and LDA are each relaxed again in that functional, on its own lattice, and HSE06's are single points on the r²SCAN+rVV10 structures. Energies, gaps and charges are taken on four k-points that include Γ, after a search for lower electronic states, which also tries spin in the main method, and in the others if the gap is narrow. A gap is between the last filled and the first empty level there, a defect's included. The smooth cutoff is centred at 570 eV, or 510 eV in HSE06. The cell's size and c/a are free, and it keeps its hexagonal or cubic shape. The cations are in one fixed quasi-random arrangement. Coordinations are Hoppe's effective ones, with their weighted bond lengths. The layered structure is the wurtzite's own cell, relaxed with each column's mean buckling held at zero, so it needn't be a minimum. Rock salt and zinc blende have a quasi-random arrangement of their own. Two cells' levels are lined up by the mean electrostatic potential at their N atoms. There is no vibrational, surface or interface energy.", "known_errors": ["The checks against measurements give mean differences, for r²SCAN+rVV10 unless another method is named. Our marks were set beforehand. A value's is in brackets, and changes between compositions or stresses have to be within 50% of their size, with 80% going the right way.", "The lattice constant a, against AlScN and GaScN films: 0.8% off on 13 values (mark 1%); the changes are 31% off; 9 of 9 go the right way. This met our marks.", "The ratio c/a, against AlScN, AlBN, GaScN and ZnMgO films: 0.9% off on 20 values (mark 1.5%); the changes are 33% off; 12 of 12 go the right way. This met our marks.", "The HSE06 gap, against AlScN, AlBN, AlYN and ZnMgO films: 12% off on 13 values (mark 10%); the changes are 39% off; 7 of 8 go the right way. This missed our marks.", "The dopant's share past which rock salt is lower than wurtzite, against where it first appears in films: 33% off on 4 values (mark 25%). This missed our marks. It's 49% against 35 to 40% in AlScN, 37% against 58% in ZnMgO, and 19% against 30% in AlCrN.", "Other dopants weren't checked, nor the effects of vacancies or strain.", "VASP's r²SCAN+rVV10 differs by 1% on 7 energies (of 339 meV per formula unit on average).", "In undoped crystals, on 33 energies (of 350 meV per formula unit on average), the differences from the RPA are 3% for r²SCAN+rVV10, 5% for r²SCAN, 9% for PBEsol, 6% for LDA and 4% for HSE06.", "A doped cell's stress-free phases are searched twice, the second time harder. So a lower form may remain.", "Another quasi-random arrangement of the dopants changed 36 energies between phases by 5% on average, and 27 meV per formula unit at most."], "doubts": ["Some of these results are doubtful; see the notes after them."], "energy_over_the_wurtzite_phase_meV_per_formula_unit": {"layered hexagonal (held flat)": {"r²SCAN+rVV10": 419.7, "r²SCAN": 425.4, "PBEsol": 405.5, "LDA": 422.4, "HSE06": 428.8, "methods_agree_on_the_sign": "yes"}, "rock salt": {"r²SCAN+rVV10": 720.5, "LDA": 722.8, "HSE06": 803.5, "methods_agree_on_the_sign": "yes among these, but there is no value in r²SCAN and PBEsol"}, "zinc blende": {"r²SCAN+rVV10": 11.8, "r²SCAN": 12.1, "PBEsol": 9.1, "LDA": 8.0, "HSE06": 16.7, "methods_agree_on_the_sign": "yes"}}, "lowest_of_these": {"r²SCAN+rVV10": "wurtzite", "r²SCAN": "wurtzite", "PBEsol": "wurtzite", "LDA": "wurtzite", "HSE06": "wurtzite"}, "changes": {"from": "GaN, stress-free", "the layered hexagonal (held flat) phase's energy over the wurtzite phase's, in meV per formula unit": {"r²SCAN+rVV10": -70.5, "r²SCAN": -70.0, "PBEsol": -62.6, "LDA": -64.6, "HSE06": -60.9, "methods_agree_on_the_sign": "yes"}, "the rock salt phase's energy over the wurtzite phase's, in meV per formula unit": {"r²SCAN+rVV10": -170.8, "LDA": -157.8, "HSE06": -151.6, "methods_agree_on_the_sign": "yes among these, but there is no value in r²SCAN and PBEsol"}, "the zinc blende phase's energy over the wurtzite phase's, in meV per formula unit": {"r²SCAN+rVV10": -1.9, "r²SCAN": -1.9, "PBEsol": -2.5, "LDA": -2.8, "HSE06": -2.2, "methods_agree_on_the_sign": "too close to tell"}, "the wurtzite phase's gap, in eV": {"r²SCAN+rVV10": -1.07, "r²SCAN": -1.06, "PBEsol": -0.98, "LDA": -1.05, "HSE06": -1.15, "methods_agree_on_the_sign": "yes"}, "the wurtzite phase's last filled and first empty levels, in eV": {"HSE06": [0.12, -1.03]}}, "phases": {"wurtzite": {"search": "PET-MAD relaxed 51 starts, of which 51 kept this phase, and r²SCAN+rVV10 refined 2.", "r²SCAN+rVV10": {"a_A": 3.295, "c_A": 5.349, "c_over_a": 1.623, "mean_u": 0.3776, "least_and_most_buckling_of_a_column_A": [0.52, 0.75], "volume_per_cation_site_A3": 25.15, "by_element": {"Ga": {"coordination": 4.0, "bond_A": 1.96, "bader_charge_e": 1.66}, "In": {"coordination": 4.0, "bond_A": 2.13, "bader_charge_e": 1.56}, "N": {"coordination": 3.8, "bond_A": 1.999, "bader_charge_e": -1.62}}}, "r²SCAN": {"a_A": 3.304, "c_A": 5.361}, "PBEsol": {"a_A": 3.299, "c_A": 5.359}, "LDA": {"a_A": 3.268, "c_A": 5.313}, "gap_eV": {"r²SCAN+rVV10": 1.3, "r²SCAN": 1.3, "PBEsol": 0.91, "LDA": 1.08, "HSE06": 2.11}}, "layered hexagonal (held flat)": {"r²SCAN+rVV10": {"a_A": 3.438, "c_A": 4.826, "c_over_a": 1.404, "mean_u": 0.5, "least_and_most_buckling_of_a_column_A": [0.0, 0.0], "volume_per_cation_site_A3": 24.7, "by_element": {"Ga": {"coordination": 3.5, "bond_A": 1.953, "bader_charge_e": 1.68}, "In": {"coordination": 4.2, "bond_A": 2.16, "bader_charge_e": 1.63}, "N": {"coordination": 3.5, "bond_A": 2.002, "bader_charge_e": -1.66}}}, "r²SCAN": {"a_A": 3.438, "c_A": 4.88}, "PBEsol": {"a_A": 3.441, "c_A": 4.847}, "LDA": {"a_A": 3.411, "c_A": 4.794}, "gap_eV": {"r²SCAN+rVV10": 1.16, "r²SCAN": 1.15, "PBEsol": 0.75, "LDA": 0.98, "HSE06": 1.94}, "last_filled_and_first_empty_levels'_shifts_from_the_wurtzite_phase_eV": {"HSE06": [0.17, -0.01]}}, "rock salt": {"search": "PET-MAD relaxed 67 starts, of which 55 kept this phase, and r²SCAN+rVV10 refined 5.", "r²SCAN+rVV10": {"a_A": 4.418, "volume_per_cation_site_A3": 21.56, "by_element": {"Ga": {"coordination": 4.8, "bond_A": 2.071, "bader_charge_e": 1.68}, "In": {"coordination": 5.8, "bond_A": 2.276, "bader_charge_e": 1.68}, "N": {"coordination": 4.9, "bond_A": 2.126, "bader_charge_e": -1.68}}}, "LDA": {"a_A": 4.4}, "gap_eV": {"r²SCAN+rVV10": 1.42, "LDA": 1.14, "HSE06": 2.1}, "last_filled_and_first_empty_levels'_shifts_from_the_wurtzite_phase_eV": {"HSE06": [0.19, 0.17]}}, "zinc blende": {"search": "PET-MAD relaxed 51 starts, of which 51 kept this phase, and r²SCAN+rVV10 refined 2.", "r²SCAN+rVV10": {"a_A": 4.651, "volume_per_cation_site_A3": 25.15, "by_element": {"Ga": {"coordination": 4.0, "bond_A": 1.959, "bader_charge_e": 1.65}, "In": {"coordination": 4.0, "bond_A": 2.133, "bader_charge_e": 1.54}, "N": {"coordination": 3.8, "bond_A": 1.999, "bader_charge_e": -1.61}}}, "r²SCAN": {"a_A": 4.662}, "PBEsol": {"a_A": 4.658}, "LDA": {"a_A": 4.615}, "gap_eV": {"r²SCAN+rVV10": 1.14, "r²SCAN": 1.14, "PBEsol": 0.75, "LDA": 0.92, "HSE06": 1.93}, "last_filled_and_first_empty_levels'_shifts_from_the_wurtzite_phase_eV": {"HSE06": [0.01, -0.17]}}}, "r²SCAN+rVV10_structure_of_the_wurtzite_phase": {"cell_A": [[9.886, 0.0, 0.0], [0.0, 11.415, 0.0], [0.0, 0.0, 10.698]], "fractional_positions": {"Ga": "0.9978 0.0084 0.9976; 0.1639 0.2465 0.9994; 0.9974 0.1614 0.2479; 0.9943 0.0064 0.5001; 0.1570 0.2511 0.5005; 0.9952 0.1681 0.7494; 0.1603 0.4134 0.7508; 0.9957 0.6720 0.2585; 0.1590 0.9238 0.2519; 0.9926 0.4974 0.5079; 0.9941 0.6670 0.7447; 0.1579 0.9200 0.7505; 0.3316 0.1671 0.2556; 0.5050 0.4114 0.2510; 0.5084 0.2495 0.4932; 0.3362 0.4962 0.0016; 0.5034 0.7461 0.9959; 0.5054 0.9198 0.2548; 0.5108 0.7518 0.5047; 0.5058 0.9136 0.7462; 0.8324 0.2472 0.9943; 0.6704 0.1626 0.2563; 0.6727 0.9989 0.5003; 0.8333 0.2482 0.5029; 0.6729 0.1634 0.7425; 0.8327 0.4144 0.7473; 0.6638 0.4999 0.9963; 0.8370 0.9208 0.2565; 0.6731 0.5007 0.5041; 0.8317 0.7514 0.5039; 0.6729 0.6687 0.7474; 0.8373 0.9197 0.7437", "In": "0.1638 0.4117 0.2491; 0.9972 0.4942 0.9931; 0.1605 0.7532 0.0021; 0.1604 0.7541 0.4987; 0.3339 0.9964 0.0051; 0.5035 0.2523 0.0068; 0.3361 0.0016 0.4951; 0.3307 0.1652 0.7445; 0.5059 0.4147 0.7480; 0.3374 0.6707 0.2454; 0.3352 0.4953 0.4975; 0.3332 0.6700 0.7531; 0.6692 0.9994 0.0000; 0.8312 0.4117 0.2529; 0.8322 0.7539 0.9978; 0.6674 0.6684 0.2527", "N": "0.9969 0.0013 0.1845; 0.1639 0.2343 0.1840; 0.9951 0.1682 0.4346; 0.1493 0.4129 0.4473; 0.9988 0.0059 0.6843; 0.1506 0.2534 0.6836; 0.9987 0.1712 0.9351; 0.1786 0.4076 0.9367; 0.9972 0.5154 0.1908; 0.1537 0.7597 0.2034; 0.9844 0.6582 0.4413; 0.1502 0.9292 0.4318; 0.9974 0.4997 0.6931; 0.1518 0.7576 0.6979; 0.9971 0.6637 0.9224; 0.1524 0.9270 0.9321; 0.3347 0.0000 0.2086; 0.5027 0.2441 0.2068; 0.3311 0.1842 0.4393; 0.5186 0.4127 0.4353; 0.3328 0.9832 0.6951; 0.5141 0.2408 0.6752; 0.3251 0.1712 0.9426; 0.5000 0.4265 0.9444; 0.3456 0.4908 0.1860; 0.5050 0.7675 0.1765; 0.3482 0.6756 0.4459; 0.5167 0.9115 0.4371; 0.3201 0.4925 0.6945; 0.5146 0.7529 0.6861; 0.3404 0.6606 0.9543; 0.5016 0.9031 0.9275; 0.6698 0.0005 0.2012; 0.8327 0.2360 0.1807; 0.6720 0.1633 0.4398; 0.8320 0.4127 0.4529; 0.6698 0.9988 0.6858; 0.8339 0.2496 0.6867; 0.6750 0.1708 0.9247; 0.8175 0.4080 0.9319; 0.6570 0.4948 0.1787; 0.8436 0.7610 0.1974; 0.6701 0.6651 0.4518; 0.8357 0.9167 0.4418; 0.6807 0.5075 0.6855; 0.8340 0.7543 0.6881; 0.6591 0.6602 0.9319; 0.8468 0.9259 0.9249"}}, "notes_on_the_results": {"doubts": ["In r²SCAN, the rock salt phase distorted past our own limit of 0.40 Å rms. It ended 0.67 Å rms from that lattice's sites.", "In PBEsol, the rock salt phase distorted past our own limit of 0.40 Å rms. It ended 0.66 Å rms from that lattice's sites."]}, "run_times": ["one phase's search with PET-MAD, and its r²SCAN+rVV10 relaxations in our DFT code, 3 runs (96 atoms): 131 to 589 s each on 4 vCPUs (AMD EPYC).", "one phase's search with PET-MAD, and its r²SCAN+rVV10 relaxations in our DFT code, 3 runs (96 atoms): 119 to 452 s each on 8 vCPUs (AMD EPYC).", "one route's r²SCAN+rVV10 relaxations and elastic bands in our DFT code, with starts and steps from PET-MAD (96 atoms): 955 s on 4 vCPUs (AMD EPYC).", "r²SCAN+rVV10 single points in our DFT code, with a search for lower electronic states and Bader charges (96 atoms): 396 s on 8 vCPUs (AMD EPYC).", "the phases, bands and saddle relaxed again in r²SCAN, in our DFT code, with steps from PET-MAD (96 atoms): 1,105 s on 4 vCPUs (AMD EPYC).", "r²SCAN single points in our DFT code, with a search for lower electronic states (96 atoms): 77 s on 8 vCPUs (AMD EPYC).", "the phases, bands and saddle relaxed again in PBEsol, in our DFT code, with steps from PET-MAD (96 atoms): 602 s on 4 vCPUs (AMD EPYC).", "PBEsol single points in our DFT code, with a search for lower electronic states (96 atoms): 87 s on 8 vCPUs (AMD EPYC).", "the phases, bands and saddle relaxed again in LDA, in our DFT code, with steps from PET-MAD (96 atoms): 482 s on 4 vCPUs (AMD EPYC).", "LDA single points in our DFT code, with a search for lower electronic states (96 atoms): 65 s on 8 vCPUs (AMD EPYC).", "HSE06 single points in our DFT code, with a search for lower electronic states (96 atoms): 156 s on one H200."]}